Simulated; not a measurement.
{"property": "adsorption energy", "adsorbate": "HCl", "adsorbate_name": "hydrogen chloride", "adsorbate_formula": "HCl", "surface": "bare monoclinic WO₃(001)", "series": ["Adsorption of the hydrides of Si, P, S and Cl on bare monoclinic WO₃(001), changing the element", "Adsorption of the hydrogen halides on bare monoclinic WO₃(001), changing the halogen", "Adsorption of HCl on bare oxides, changing the oxide"], "definition": "The energy of the slab with one adsorbate, less those of the relaxed clean slab and the free adsorbate, so that a negative one means binding. It has no zero-point, thermal or spin–orbit term.", "method": "Plane-wave PAW DFT, with a dipole correction and Gaussian smearing of 0.01 eV, extrapolated to none. r²SCAN+rVV10 relaxed the slabs at a cutoff of 570 eV with a shifted 2×2 mesh. rev-vdW-DF2, RPBE-D3, HSE06-D3 and ωB97M-V are self-consistent single points on those structures, at 510 eV (570 for ωB97M-V). D3 is the dftd3 library's, with zero damping for RPBE and Becke–Johnson damping for HSE06. The free adsorbate is in a box, at Γ. The DFT code's cutoffs are the middle of a smooth edge, and its single points have its search for lower electronic states. The slab's runs have no spin, and that with the adsorbate was tested for a magnetic state.", "slab": "The slab was cut from the bulk crystal, with 4 layers of octahedra, of which the lowest 2 are held. Half of the outer W keep their upright O. Its back is bare and relaxed. Its cell has 96 O and 32 W, and one adsorbate on one side, which is 0.92 per nm².", "search": "The learned potential PET-MAD with D3 proposed poses from 80 starts and 24 further moves. DFT took a few steps in 9 trials, and went on to relax 4. The search was for the whole molecule, and didn't look for its reactions, whose products may lie much lower. Starts were put in contact, so a barrier may lie between the gas and a structure here.", "known_errors": "Against 25 measured energies of small molecules on bare MgO, TiO₂ and ZnO, r²SCAN+rVV10 passed our check. It missed them by 0.12 eV on average (20% of their mean), always binding too strongly, and changes between like cases by 0.08 eV (23%). The other methods' errors in the energies were 9% in rev-vdW-DF2, 17% in RPBE-D3, 24% in HSE06-D3 and 19% in ωB97M-V. None of those adsorbates had Cl, so this case counts as unchecked. In 76 adsorptions of molecules on silicon and, less often, its oxide and nitride, mostly weak ones, the mean differences from our values corrected to CCSD(T) were 8% (0.05 eV) for r²SCAN+rVV10, 10% for rev-vdW-DF2, 12% for ωB97M-V, 15% for RPBE-D3 and 17% for HSE06-D3. In 70 random cases, two searches that were at least as thorough as this one differed by over 0.05 eV in five (by up to 1.2 eV, or about 50%), and in a sixth only one of them found a minimum with the molecule whole. So a lower structure is missed in a few per cent or more. In 25 cases, 1.3 to 2 times the area moved the energy by 0.02 eV on average (1%), and 0.19 at most. In 27 cases on nine crystalline faces, a slab half as thick again moved it by 0.01 eV on average (1%) and 0.08 at most, but on rutile TiO₂(110) the thickness moved it by up to 0.3 eV (12%).", "notes": ["The crystal's relaxed lattice is up to 2.5% from the measured one (Acta Cryst. B 25, 1420), and the slab's W planes lie 3 to 4% further apart than in that relaxed crystal."], "adsorption_energy_eV": {"r²SCAN+rVV10": -0.65, "rev-vdW-DF2": -0.54, "RPBE-D3": -0.38, "HSE06-D3": -0.56, "ωB97M-V": -0.53}, "agreement": "The 5 functionals agree on the sign. They span 0.27 eV, or 42% of r²SCAN+rVV10's value.", "log10_of_the_desorption_rate_per_s": {"about": "Only an estimate, which takes the binding energy for the barrier. Its prefactor of 1e15 per second is assumed, and could be off by two or three powers of ten. Each 0.1 eV of error in the energy is about another, and r²SCAN+rVV10 mostly binds too strongly, so the true rate is probably higher, and may lie outside the range. A reaction may come first.", "150 °C": {"r²SCAN+rVV10": 7, "range_over_the_functionals": [7, 10]}, "300 °C": {"r²SCAN+rVV10": 9, "range_over_the_functionals": [9, 12]}}, "in_r²SCAN+rVV10": {"geometry": {"about": "A bond here is a distance within 0.4 Å of the sum of two covalent radii, or 0.3 Å with H.", "binding": "Its Cl is bonded to 1 W of the surface. It donates 1 hydrogen bond.", "bonds_to_the_surface": {"adsorbate Cl to surface W (which had bonds to 5 O)": {"ang": [2.84], "bond_index_ICOBI": [0.2]}}, "hydrogen_bonds_ang": [{"adsorbate Cl–H···O": 1.63}], "height_of_its_lowest_Cl_over_the_outermost_O_ang": 0.45, "its_most_changed_bonds_free_and_adsorbed_ang": {"Cl–H": [[1.278, 1.336]]}, "largest_move_in_the_slab_but_for_H_ang": {"O": 0.14}, "shortest_distance_to_its_periodic_images_ang": 9.49}, "parts_of_the_energy_eV": {"straining_the_slab": 0.16, "straining_the_adsorbate": 0.05, "joining_the_two_in_those_shapes": -0.86}, "rVV10's_term_within_the_whole_eV": -0.19, "bader_charges_e": {"net_on_the_adsorbate's_atoms": 0.04, "at_its_closest_bonds_before_and_after": {"adsorbate Cl": [-0.29, -0.39], "surface W (which had bonds to 5 O)": [3.13, 3.13]}}, "dipole_of_the_free_adsorbate_debye": 1.12, "shift_of_the_vacuum_level_on_adsorption_eV": -0.09, "vibrations": {"about": "Harmonic and unscaled. The slab is fixed but for atoms bonded to the adsorbate (unless 6.5 or more times as heavy as their partner), so some modes are partly the slab's. The zero-point change is with all of it fixed. The adsorbed list has only modes with over 12% of their kinetic energy on the adsorbate. Modes against the surface are rough, and those under 100 cm⁻¹ aren't listed.", "free_per_cm": [2974], "adsorbed_per_cm": [2177, 743, 562, 143, 131], "change_of_zero_point_energy_on_adsorption_eV": 0.05}, "structure": {"about": "In Å, from the slab's nearest atom, with z along the outward normal.", "cell_ang": [[10.416, 0.0, 0.0], [-0.042, 10.416, 0.0], [0.0, 0.0, 33.0]], "adsorbate": ["Cl -2.08 -2.02 0.50", "H -1.11 -1.11 0.43"], "nearest_atoms_of_the_slab": ["O 0.00 0.00 0.00", "O -1.10 -0.99 -2.28", "W -2.55 -2.12 -2.30", "W 0.14 0.42 -1.66", "O -3.69 -0.72 -1.80", "O -3.92 -3.32 -1.64", "O -1.38 -3.61 -2.14", "O -0.22 -4.80 0.06", "O -1.41 1.59 -1.74", "O 1.55 -0.76 -2.13", "O 1.27 -3.27 -1.67"]}}, "orbital_levels_from_the_vacuum_eV": {"about": "A thin slab's edges differ from a thick crystal's, and may be those of either face. An empty level within 1.2 eV of the vacuum is left out.", "r²SCAN+rVV10": {"clean_slab_over_the_whole_zone": {"highest_filled": -8.24, "lowest_empty": -6.9}, "free_adsorbate": {"highest_filled": -8.34}, "clean_slab_on_the_mesh": {"highest_filled": -8.37, "lowest_empty": -6.31}, "with_the_adsorbate_on_the_mesh": {"highest_filled": -8.29, "lowest_empty": -6.22, "shares_of_those_on_the_adsorbate": [0.0, 0.0]}}, "HSE06": {"clean_slab_over_the_whole_zone": {"highest_filled": -8.99, "lowest_empty": -6.78}, "free_adsorbate": {"highest_filled": -9.09}, "clean_slab_on_the_mesh": {"highest_filled": -9.12, "lowest_empty": -6.17}, "with_the_adsorbate_on_the_mesh": {"highest_filled": -9.04, "lowest_empty": -6.08, "shares_of_those_on_the_adsorbate": [0.0, 0.0]}}}, "runs_below": "They are those on the slab with its adsorbate, and any that ran out of memory. The references' had like inputs, and are left out with their warnings. The first steps were stopped after six on purpose, which the DFT code can call a failure.", "run_times": ["search for poses with the learned potential PET-MAD-S 1.6.0 and D3 (130 atoms): 686 s on 16 vCPUs (Intel Xeon).", "r²SCAN+rVV10 first steps from several poses in the DFT code, 3 runs (130 atoms): 191 to 690 s each on 8 vCPUs (AMD EPYC).", "r²SCAN+rVV10 relaxation, 3 runs (130 atoms): 181 to 247 s each on 8 vCPUs (AMD EPYC).", "r²SCAN+rVV10 forces at displaced structures, for vibrations, in the DFT code (130 atoms): 2,983 s on 8 vCPUs (Intel Xeon).", "r²SCAN+rVV10 single point, 2 runs (130 atoms): 230 to 317 s each on 16 vCPUs (AMD EPYC).", "rev-vdW-DF2 and RPBE single points (130 atoms): 105 s on 8 vCPUs (AMD EPYC).", "HSE06 single point (130 atoms): 1,416 s on 16 vCPUs (Intel Xeon).", "ωB97M-V single point (130 atoms): 6,408 s on 16 vCPUs (Intel Xeon)."]}